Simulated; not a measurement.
{"defect": "a vacancy of N", "passivant": "2 H", "place": "1.5 Å into the amorphous Si₃N₄ from interface 1, the Ga face, (0001), of GaN under Si₃N₄", "stack": "Si₃N₄ on the polar faces of GaN", "series": ["the passivants of one N vacancy (at N240, a vacancy of N) in a stack of Si₃N₄ on the polar faces of GaN, by the passivant", "2 H at the N vacancy of amorphous Si₃N₄ in a stack of Si₃N₄ on the polar faces of GaN, by its depth at interface 1, the Ga face, (0001), of GaN under Si₃N₄", "2 H, at the vacancy that N240 leaves in a stack of Si₃N₄ on the polar faces of Al₀.₂₅Ga₀.₇₅N, and in stacks of the same bonding, by the channel's share of Al"], "model": "The clean cell has 292 atoms and is 11.5 × 11.5 Å in the plane. It repeats 12 Å of GaN and 11 Å of amorphous Si₃N₄, with no vacuum. In the plane the GaN has r²SCAN's lattice constant (a = 3.184 Å). The film is one small network of about 3.0 g/cm³, which stands in for the glass. 10% of its atoms are H, which its band edges and permittivity leave out. Interface 1 has 13 Ga–N bonds to the film. Interface 2 has seven N–Si bonds to the film, with three threefold N atoms left unbonded to it. Both faces' bonding was chosen by counting electrons, to fill every bond and to offset the crystal's polarisation. In r²SCAN the highest filled level, which lies mostly on N in the film, is 0.4 eV over the channel's valence edge. The cell has one twofold N atom, five fourfold N atoms and one fivefold Si atom. The cell is one of 48 networks that were annealed by switching bonds under a model of springs, with 21 H atoms on chosen sorts of site. The learned potential PET-MAD relaxed the lowest, and r²SCAN chose among eight for a low energy, a clean gap, a small field in the channel and a usual density. The cell was aged until 47 anneals and pushes with PET-MAD proposed nothing that r²SCAN put 0.01 eV lower. r²SCAN then relaxed its atoms and its period. A real interface has many local structures, and this is only one.", "method": "Plane-wave PAW DFT in our DFT code, with waves that fade out about a cutoff of 510 eV and end at 561, the one k-point (¼, ¼, ¼) and 0.01 eV of Gaussian smearing. The meta-GGA r²SCAN and the screened hybrid HSE06 each relaxed all the atoms, at a fixed lattice. The learned potential PET-MAD, which knows no charge, relaxed 72 starts of the bare defect and 102 with the passivant, and proposed their forms. Rough neutral single points, and then the relaxed states' orbitals, suggested which charges could be stable with the Fermi level between about 0.0 and 4.8 eV on HSE06's scale below. No charge past ±4 was tried, nor past ±2 in a cell that differs from the clean one only by an O atom or an added H. r²SCAN relaxed the likeliest forms, and any that were built by rule, with the charge +3, +2, +1, 0, −1, −2 or −3 when bare and +3, +2, +1, 0, −1, −2 or −3 with the passivant. In each charge that the bare defect or the passivated one held, it also relaxed any new form among the lowest two that another learned potential found from those forms and 32 or more distortions. For the bare and the passivated defect that search had two rounds, whose starts and forms are counted together, repeats included. The second had more and other distortions, and handed up to twice as many forms to r²SCAN. HSE06 relaxed the lowest of them, and further starts. Each charge's lowest state was then solved again with a free spin and a search for lower electronic states. A charge counts only if it stays at the defect, and its periodic images are removed by this study's own solution of Komsa and Pasquarello's model for layered dielectrics. The single points are only of the charges that HSE06 holds. So small a cell can't show a shallow level. A layer's band edges are calculated apart, in the same functional on a k-mesh, and lined up by the potential at its inner atoms. They are the bulk material's, and lack a thin layer's confinement, though a monolayer's are those of the lone sheet. A crystal's have r²SCAN's shift from spin–orbit coupling, which nothing else has, and a glass's lie in the tails of its bands. No energy has vibrations or temperature.", "known_errors": "Against 10 measured activation energies of H₂'s reaction with dangling bonds and of the H's loss, with zero-point terms, HSE06 was 0.35 eV off on average (16% of their size). That missed our marks, but beat predicting no change between like cases. The others' mean misses were: HISS 0.36 eV (17%), r²SCAN 0.39 eV (18%). At the Si and Ge of a channel, its barriers counted from H₂ in the gas were on average 0.33 eV too low (21%), and its energies to free an H atom 0.48 eV too high (18%). Some of the measured barriers count from H₂ dissolved in the oxide, which could move that first error by 0.1 eV (6%) either way. Those are all in Si, SiGe, SiC or SiO₂, and no other material's, passivant's or step's energy was checked. r²SCAN's anharmonic X–H stretches were on average 2.6% from 12 measured ones, some of them on free surfaces. That failed our check, as it did no better between like cases than predicting no change. Against 10 measured levels of dangling bonds at Si and SiC under SiO₂, HSE06 was 0.58 eV off on average (28% of the gap). That failed our check, as it did no better between like cases than predicting no change. On Si its +1/0 levels were on average 0.31 eV too low (28%), and its 0/−1 levels 0.13 eV too high (12%). On SiC those of a C adatom over a second-layer C, which may not be the measured centre, were 2.01 eV too high (62%). On the hollow site, which was tried afterwards, its +1/0 level was 0.43 eV too low (13%), and its 0/−1 level 0.92 eV too high (28%). Against 46 measured levels of main-group defects in bulk crystals, placed in the middle of such stacks' channels, HSE06 gave a value for 43, and was 0.13 eV off on average (7% of the gap). That missed our marks, but beat predicting no change between like cases. Against 24 measured levels of transition metals placed likewise, HSE06 was 0.18 eV off on average (13% of the gap). That passed our check. Against 9 measured levels in insulators, which are less surely assigned, HSE06 gave a value for 7, and was 0.54 eV off on average (8% of the insulator's calculated gap), mostly too low. That missed our marks, but beat predicting no change between like cases. Against 36 measured valence offsets at insulators, HSE06 was 0.73 eV off on average (36% of their size), mostly too low. That missed our marks, but beat predicting no change between like cases. HSE06's isotropic hyperfine couplings were a median of 22% from 9 measured ones. That missed our marks, but beat predicting no change between like cases. This stack's HSE06 barrier for holes from amorphous Si₃N₄ into GaN, at its (0001) face, is 0.10 eV (23%) over the median of 4 laboratories' measurements, which span 1.6 eV. This stack's HSE06 barrier for holes from GaN into amorphous Si₃N₄, at its (000-1) face, is 0.51 eV (11% of the latter layer's calculated gap) under the median of 2 laboratories' measurements. At the nitride's K centre (a dangling bond on Si with three N behind it), HSE06 had the neutral's spin on that Si, as measured, at 6 of 6 sites, and the measured negative U at 2 of 6 sites (with no value at 1). The mean of its two levels was 1.22 eV too low (27% of the gap). This is no independent check. A 4×4 k-mesh moved r²SCAN's formation energies of seven defects by up to 0.03 eV (about 1%) in a stack on Si that is 12 Å wide, and a Si vacancy's by 0.18 eV (about 5%) in one of 11 Å. The search for forms had one round unless the method says two, and it can miss a lower one, above all in a glass. After one round, a harder search put some charge over 0.1 eV lower in r²SCAN in 18 of 70 random defects, by 0.55 eV on average (19% of those formation energies) and up to 1.3. After two, a third round did so in 8 of 50 others, by 0.47 eV on average (23% of those formation energies) and up to 1.0. A state with fewer than two unpaired electrons had our DFT code's light search for lower electronic states, and its standard one lowered none of 180 such states. In 139 defects, VASP's r²SCAN levels on the same structures differed by 0.02 eV on average (0.8% of the first layer's HSE06 gap). In 73 cases drawn at random, a wider search from another seed found a passivated form over 0.1 eV lower in r²SCAN for 21, by up to 3.44 eV (74% of its binding energy). In 69 cases, VASP's r²SCAN binding energy on the same structures differed by 0.03 eV on average (0.5%).", "notes": ["In HSE06's charge +3 the passivant has left the vacancy's neighbours, and bonds only to N291 and N242. That charge's energies and levels are those of the open vacancy with the passivant beside it.", "In HSE06's charge +2 the passivant has left the vacancy's neighbours, and bonds only to N291 and N242. That charge's energies and levels are those of the open vacancy with the passivant beside it.", "The lone interstitial: In HSE06's charge +1 it brings the new bonds N175–H293 and Si224–N239.", "In HSE06 the valence band of amorphous Si₃N₄ reaches into the gap of GaN, to 0.49 eV, so a level or a Fermi level under that lies in that band.", "Bare: In charge 0 the atoms ended in different forms in HSE06 and r²SCAN, so part of their difference is one of structure.", "Bare: In HSE06's charge +1, 0 and −1 one of the stack's own H atoms has left its bond (N153–H154), which makes another defect. Its energy and levels include that reaction.", "Bare: The defect may have further levels in its own layer's wider gap, since a charge whose orbital lies in the bands of GaN can't be kept on it here.", "With the passivant: In HSE06's charge 0 the defect's rebonding has left Si194 short of a bond, about 4 Å away and 4.0 Å into the amorphous Si₃N₄ from interface 1, the Ga face, (0001), of GaN under Si₃N₄. In charge 0 an unpaired electron is centred there. A carrier on such an atom counts as staying at the defect, but the place given and the model of the images don't follow it there. ", "With the passivant: In HSE06's charge +3 and +2 one of the stack's own H atoms has left its bond (N153–H154), which makes another defect. Its energy and levels include that reaction.", "With the passivant: The defect may have further levels in its own layer's wider gap, since a charge whose orbital lies in the bands of GaN can't be kept on it here.", "With the passivant: A level within about 1 eV of an edge of amorphous Si₃N₄ may be that of a carrier which the glass traps by itself, beside the defect.", "With the passivant: At a level outside the gap of GaN, one of the two charges would in time give its carrier to those bands. It stays at the defect here, since this thin cell's gap is wider or its own atoms hold it."], "conventions": "Edges, levels and orbitals count from each functional's own valence edge of GaN, where that layer comes nearest to the bare defect, though a lone interstitial inside that layer counts from the edge at its own place. A built-in field makes that edge vary with depth, which moves any energy that changes the charge. A binding energy is what it takes to remove the passivant, and a reaction energy is negative where passivation gives energy off. An energy at an edge or at mid-gap has the Fermi level there in GaN, and each defect in its lowest held charge. Atoms keep their numbers in the clean stack, added ones follow those, and z runs across the layers. Each near atom is at its periodic image nearest the defect, so a bond may cross the cell's edge. An IAO charge is an atom's charge in our DFT code's intrinsic atomic orbitals.", "band_edges_eV": {"HSE06": {"GaN": {"valence": 0.0, "conduction": 3.21}, "amorphous Si₃N₄": {"valence": 0.49, "conduction": 4.93}}, "HISS": {"GaN": {"valence": 0.0, "conduction": 4.06}, "amorphous Si₃N₄": {"valence": 0.39, "conduction": 5.67}}, "TASK": {"GaN": {"valence": 0.0, "conduction": 3.11}, "amorphous Si₃N₄": {"valence": 0.56, "conduction": 5.07}}, "r²SCAN": {"GaN": {"valence": 0.0, "conduction": 2.36}, "amorphous Si₃N₄": {"valence": 0.55, "conduction": 4.11}}, "G₀W₀ from HSE06, in the bulk crystal, on HSE06's scale, with no like correction to the defect's levels": {"known_error": "G₀W₀'s edges aren't shown to be better than the hybrids'. It has no vertex terms or vibrations, its gap of Si is 1.41 eV, or 26% over the 1.12 measured at room temperature, and a start from r²SCAN made seven crystals' gaps 6 to 15% narrower.", "GaN": {"valence": -0.8, "conduction": 3.11}}}, "binding_energy_eV": {"against 2 free H atoms": {"with both in charge +1": {"HSE06": 5.7, "HISS": 5.79, "r²SCAN": 5.86}, "with both in charge 0": {"HSE06": 4.98, "HISS": 5.2, "r²SCAN": 5.12}, "with both in charge −1": {"HSE06": 4.75, "HISS": 4.95, "r²SCAN": 4.86}, "at the valence edge": {"HSE06": 7.91, "HISS": 8.77, "r²SCAN": 6.86}, "at mid-gap": {"HSE06": 5.7, "HISS": 5.79, "r²SCAN": 5.86}, "at the conduction edge": {"HSE06": 4.75, "HISS": 4.95, "r²SCAN": 4.86}}, "against 2 separate atoms of interstitial H, as found at one place 1.8 Å into the amorphous Si₃N₄": {"at the valence edge, where HSE06 gives that the charge +1": {"HSE06": -3.54, "r²SCAN": -3.46}, "at mid-gap, where HSE06 gives that the charge +1": {"HSE06": -2.55, "r²SCAN": -2.09}}}, "reaction_energy_at_mid-gap_eV": {"exchanging atoms with H₂ molecules": {"HSE06": -1.17, "HISS": -1.27, "r²SCAN": -1.19}}, "effect on the gap of GaN": {"bare, it has a deep level in the gap; with the passivant, it has a deep level in the gap, but in charge +3 the passivant has left the vacancy": ["HSE06", "HISS", "TASK", "r²SCAN"]}, "lowest_held_charges_as_the_Fermi_level_rises_through_that_gap": {"bare": {"HSE06": ["+1", "−1"], "HISS": ["+1", "−1"], "TASK": ["+1", "−1"], "r²SCAN": ["+1", "−1"]}, "passivated": {"HSE06": ["+3", "+1", "−1"], "HISS": ["+3", "+1", "−1"], "TASK": ["+3", "+1", "−1"], "r²SCAN": ["+3", "+1", "−1"]}}, "charge_transition_levels_eV": {"bare": {"+1/0, which are never the lowest together in HSE06": {"HSE06": 2.58, "HISS": 3.07, "TASK": 2.08, "r²SCAN": 1.91}, "+1/−1": {"HSE06": 2.3, "HISS": 2.72, "TASK": 1.7, "r²SCAN": 1.67}, "0/−1, which are never the lowest together in HSE06": {"HSE06": 2.03, "HISS": 2.37, "TASK": 1.32, "r²SCAN": 1.43}}, "passivated": {"+3/+2, which are never the lowest together in HSE06": {"HSE06": 1.86, "HISS": 2.35, "TASK": 1.37, "r²SCAN": 1.2}, "+3/+1": {"HSE06": 1.11, "HISS": 1.49, "TASK": 0.43, "r²SCAN": 0.5}, "+2/+1, which are never the lowest together in HSE06": {"HSE06": 0.35, "HISS": 0.63, "TASK": -0.52, "r²SCAN": -0.2}, "+1/0, which are never the lowest together in HSE06": {"HSE06": 3.3, "HISS": 3.66, "TASK": 2.95, "r²SCAN": 2.66}, "+1/−1": {"HSE06": 2.78, "HISS": 3.14, "TASK": 2.33, "r²SCAN": 2.17}, "0/−1, which are never the lowest together in HSE06": {"HSE06": 2.26, "HISS": 2.62, "TASK": 1.72, "r²SCAN": 1.69}}}, "agreement_of_the_functionals": {"spread_of_the_binding_energy_at_mid-gap": "0.16 eV, or 3% of HSE06's binding energy", "all_give_the_reaction_with_the_elements_one_sign": true}, "bare_at_mid-gap_in_HSE06": [{"charge": "+1", "net_spin_moment_mu_B": 0, "atoms": [{"atom": "Si229", "bonds_angstrom": {"N291": 1.744, "N285": 1.772, "N242": 1.797, "Si218": 2.461}, "bond_angles_degrees": [88.7, 89.4, 93.9, 98.9, 129.5, 139.9], "iao_charge": 0.97, "iao_charge_in_the_clean_stack": 1.46}, {"atom": "Si218", "bonds_angstrom": {"N276": 1.75, "N269": 1.759, "N153": 1.767, "Si229": 2.461}, "bond_angles_degrees": [92.2, 104.5, 109.7, 113.3, 117.3, 118.5], "iao_charge": 1.2, "iao_charge_in_the_clean_stack": 1.47}, {"atom": "Ga142", "bonds_angstrom": {"N121": 1.872, "N126": 1.875, "N135": 1.885}, "bond_angles_degrees": [116.7, 118.0, 120.1], "iao_charge": 0.93, "iao_charge_in_the_clean_stack": 0.89}, {"atom": "N153", "bonds_angstrom": {"Si218": 1.767, "Si200": 1.799, "Ga144": 1.99}, "bond_angles_degrees": [115.7, 117.3, 119.5], "iao_charge": -1.03, "iao_charge_in_the_clean_stack": -0.89}, {"atom": "H154", "bonds_angstrom": {"N272": 1.025}, "iao_charge": 0.32, "iao_charge_in_the_clean_stack": 0.32}], "distances_across_the_defect_angstrom": {"Si229–Si218": 2.46, "Si229–Ga142": 3.98, "Si218–Ga142": 4.06}, "new_bonds_angstrom": {"H154–N272": 1.03, "Si218–Si229": 2.46}, "broken_bonds_angstrom": {"N153–H154": 2.28}, "largest_move_of_a_host_atom_angstrom": {"within 5 Å": 1.41, "beyond": 0.2}, "localised_orbitals": [{"eV": 3.53, "spin": "both", "filling": 0.0, "share_on_the_near_atoms": 0.53, "largest_shares": {"Ga142": 0.24, "Si229": 0.07, "N135": 0.06, "N121": 0.05}}], "included_correction_for_periodic_images_eV": 0.1}], "passivated_in_HSE06": [{"charge": "+3", "net_spin_moment_mu_B": 0, "atoms": [{"atom": "H293", "bonds_angstrom": {"N291": 1.023}, "iao_charge": 0.32}, {"atom": "H294", "bonds_angstrom": {"N242": 1.017}, "iao_charge": 0.32}, {"atom": "Si229", "bonds_angstrom": {"N285": 1.749, "N291": 1.815, "N242": 1.841, "Si218": 2.471}, "bond_angles_degrees": [83.2, 87.9, 92.5, 98.8, 130.7, 144.3], "iao_charge": 0.93, "iao_charge_in_the_clean_stack": 1.46}, {"atom": "Si218", "bonds_angstrom": {"N276": 1.723, "N153": 1.737, "N269": 1.745, "Si229": 2.471}, "bond_angles_degrees": [87.7, 102.0, 111.9, 114.7, 116.5, 119.9], "iao_charge": 1.27, "iao_charge_in_the_clean_stack": 1.47}, {"atom": "Ga142", "bonds_angstrom": {"N121": 1.868, "N126": 1.87, "N135": 1.882}, "bond_angles_degrees": [116.8, 118.9, 120.9], "iao_charge": 0.92, "iao_charge_in_the_clean_stack": 0.89}, {"atom": "N153", "bonds_angstrom": {"Si218": 1.737, "Si200": 1.803, "Ga144": 2.018}, "bond_angles_degrees": [115.1, 116.0, 120.0], "iao_charge": -1.03, "iao_charge_in_the_clean_stack": -0.89}, {"atom": "H154", "bonds_angstrom": {"N272": 1.024}, "iao_charge": 0.32, "iao_charge_in_the_clean_stack": 0.32}], "distances_across_the_defect_angstrom": {"Si229–Si218": 2.47, "Si229–Ga142": 4.05, "Si218–Ga142": 4.18}, "new_bonds_angstrom": {"H154–N272": 1.02, "Si218–Si229": 2.47, "N242–H294": 1.02, "N291–H293": 1.02}, "broken_bonds_angstrom": {"N153–H154": 2.28}, "largest_move_of_a_host_atom_angstrom": {"within 5 Å": 1.4, "beyond": 0.21}, "localised_orbitals": [{"eV": 2.84, "spin": "both", "filling": 0.0, "share_on_the_near_atoms": 0.64, "largest_shares": {"Ga142": 0.22, "Si229": 0.17, "Si218": 0.06, "N135": 0.05}}], "included_correction_for_periodic_images_eV": 0.98}, {"charge": "+2", "net_spin_moment_mu_B": 1, "atoms": [{"atom": "H293", "bonds_angstrom": {"N291": 1.022}, "iao_charge": 0.32}, {"atom": "H294", "bonds_angstrom": {"N242": 1.017}, "iao_charge": 0.32}, {"atom": "Si229", "bonds_angstrom": {"N291": 1.833, "N285": 1.834, "N242": 1.853, "Si218": 2.434}, "bond_angles_degrees": [83.0, 84.4, 87.5, 93.7, 131.5, 145.4], "iao_charge": 0.86, "iao_charge_in_the_clean_stack": 1.46}, {"atom": "Si218", "bonds_angstrom": {"N276": 1.731, "N153": 1.745, "N269": 1.754, "Si229": 2.434}, "bond_angles_degrees": [93.7, 100.6, 111.2, 113.7, 115.9, 118.9], "iao_charge": 1.24, "iao_charge_in_the_clean_stack": 1.47}, {"atom": "Ga142", "bonds_angstrom": {"N121": 1.943, "N126": 1.952, "N135": 1.966}, "bond_angles_degrees": [108.0, 109.5, 110.0], "iao_charge": 0.62, "iao_charge_in_the_clean_stack": 0.89}, {"atom": "N153", "bonds_angstrom": {"Si218": 1.745, "Si200": 1.794, "Ga144": 2.023}, "bond_angles_degrees": [115.7, 116.4, 119.2], "iao_charge": -1.03, "iao_charge_in_the_clean_stack": -0.89}, {"atom": "H154", "bonds_angstrom": {"N272": 1.024}, "iao_charge": 0.32, "iao_charge_in_the_clean_stack": 0.32}], "distances_across_the_defect_angstrom": {"Si229–Si218": 2.43, "Si229–Ga142": 3.37, "Si218–Ga142": 3.82}, "new_bonds_angstrom": {"H154–N272": 1.02, "Si218–Si229": 2.43, "N242–H294": 1.02, "N291–H293": 1.02}, "broken_bonds_angstrom": {"N153–H154": 2.27}, "largest_move_of_a_host_atom_angstrom": {"within 5 Å": 1.39, "beyond": 0.14}, "hirshfeld_spins": {"Ga142": 0.35, "Si229": 0.17, "Si218": 0.08, "N121": 0.06}, "hyperfine_couplings_MHz": [{"atom": "Ga142", "isotope": "Ga-69", "isotropic": 1257.8, "principal_values": [1179.5, 1180.0, 1414.0]}, {"atom": "Si218", "isotope": "Si-29", "isotropic": -81.5, "principal_values": [-101.0, -71.9, -71.6]}, {"atom": "Si229", "isotope": "Si-29", "isotropic": 69.0, "principal_values": [45.4, 78.7, 83.0]}, {"atom": "N121", "isotope": "N-14", "isotropic": 16.7, "principal_values": [13.8, 13.8, 22.5]}], "localised_orbitals": [{"eV": 0.96, "spin": "up", "filling": 1.0, "share_on_the_near_atoms": 0.66, "largest_shares": {"Ga142": 0.31, "Si229": 0.15, "Si218": 0.07, "N121": 0.06}}, {"eV": 2.62, "spin": "down", "filling": 0.0, "share_on_the_near_atoms": 0.68, "largest_shares": {"Ga142": 0.3, "Si229": 0.17, "Si218": 0.07, "N121": 0.05}}, {"eV": 3.8, "spin": "up", "filling": 0.0, "share_on_the_near_atoms": 0.55, "largest_shares": {"Si229": 0.18, "Si194": 0.11, "Si201": 0.06, "N291": 0.04}}, {"eV": 4.45, "spin": "up", "filling": 0.0, "share_on_the_near_atoms": 0.35, "largest_shares": {"Si229": 0.12, "Si218": 0.05, "Si221": 0.04, "Ga142": 0.03}}], "included_correction_for_periodic_images_eV": 0.47}, {"charge": "+1", "net_spin_moment_mu_B": 0, "atoms": [{"atom": "H293", "bonds_angstrom": {"N261": 1.031}, "iao_charge": 0.31}, {"atom": "H294", "bonds_angstrom": {"Ga142": 1.608}, "iao_charge": -0.19}, {"atom": "Si229", "bonds_angstrom": {"N291": 1.753, "N242": 1.786, "N285": 1.83, "Si218": 2.401}, "bond_angles_degrees": [88.0, 89.2, 89.9, 95.3, 129.1, 141.6], "iao_charge": 1.01, "iao_charge_in_the_clean_stack": 1.46}, {"atom": "Si218", "bonds_angstrom": {"N269": 1.739, "N276": 1.754, "N153": 1.881, "Si229": 2.401}, "bond_angles_degrees": [98.7, 105.7, 109.1, 110.6, 113.5, 118.9], "iao_charge": 1.14, "iao_charge_in_the_clean_stack": 1.47}, {"atom": "Ga142", "bonds_angstrom": {"H294": 1.608, "N121": 1.936, "N135": 1.952, "N126": 1.966}, "bond_angles_degrees": [106.4, 108.8, 109.2, 110.0, 111.0, 111.3], "iao_charge": 0.74, "iao_charge_in_the_clean_stack": 0.89}], "distances_across_the_defect_angstrom": {"Si229–Si218": 2.4, "Si229–Ga142": 3.53, "Si218–Ga142": 3.87}, "new_bonds_angstrom": {"Ga142–H294": 1.61, "Si218–Si229": 2.4, "N261–H293": 1.03}, "largest_move_of_a_host_atom_angstrom": {"within 5 Å": 0.35, "beyond": 0.15}, "localised_orbitals": [{"eV": 4.56, "spin": "both", "filling": 0.0, "share_on_the_near_atoms": 0.46, "largest_shares": {"Si229": 0.14, "Si218": 0.09, "H154": 0.04, "H294": 0.04}}], "included_correction_for_periodic_images_eV": 0.12, "near_atoms_angstrom": {"H294": [-0.69, -0.38, -0.44], "Si229": [-0.33, -0.43, 1.47], "N291": [-0.2, 1.31, 1.6], "Ga142": [-0.68, -0.51, -2.04], "H160": [1.66, 1.75, -0.44], "Si218": [0.96, -2.38, 0.92], "N242": [-2.07, -0.3, 1.83], "H159": [-1.61, 2.27, -0.49], "N121": [-0.21, 1.24, -2.72], "Ga137": [1.54, 1.69, -2.02], "H154": [2.83, -1.06, 0.37], "N153": [2.56, -1.99, 0.01], "Si203": [1.21, 1.84, 2.42], "N126": [0.65, -1.82, -2.65], "N285": [-0.05, -0.75, 3.25], "N276": [-0.03, -3.47, -0.03], "H156": [-3.55, 0.15, 0.58], "H186": [-1.34, 3.33, 0.61], "N241": [2.86, 1.17, 2.09], "N135": [-2.48, -1.0, -2.64], "N269": [1.43, -2.85, 2.52], "N281": [1.55, 3.43, 1.96], "N261": [1.05, 5.17, 0.04], "H293": [1.17, -5.33, -0.03]}}, {"charge": "0", "net_spin_moment_mu_B": 1, "atoms": [{"atom": "H293", "bonds_angstrom": {"N291": 1.008}, "iao_charge": 0.3}, {"atom": "H294", "bonds_angstrom": {"Ga142": 1.601}, "iao_charge": -0.19}, {"atom": "Si229", "bonds_angstrom": {"N291": 1.68, "N242": 1.782, "N285": 1.826, "Si218": 2.37}, "bond_angles_degrees": [86.7, 93.1, 99.3, 103.7, 119.1, 136.6], "iao_charge": 1.04, "iao_charge_in_the_clean_stack": 1.46}, {"atom": "Si218", "bonds_angstrom": {"N276": 1.73, "N269": 1.746, "N153": 1.906, "Si229": 2.37}, "bond_angles_degrees": [97.5, 103.9, 110.0, 110.4, 111.6, 122.8], "iao_charge": 1.12, "iao_charge_in_the_clean_stack": 1.47}, {"atom": "Ga142", "bonds_angstrom": {"H294": 1.601, "N121": 1.945, "N135": 1.955, "N126": 1.96}, "bond_angles_degrees": [106.1, 108.6, 109.2, 109.9, 111.4, 111.7], "iao_charge_in_the_clean_stack": 0.89}, {"atom": "Si194", "bonds_angstrom": {"N280": 1.696, "N277": 1.777, "N242": 1.784}, "bond_angles_degrees": [93.6, 113.0, 117.3], "iao_charge": 1.08, "iao_charge_in_the_clean_stack": 1.47}, {"atom": "N291", "bonds_angstrom": {"H293": 1.008, "Si229": 1.68, "Si203": 1.693}, "bond_angles_degrees": [112.4, 121.1, 122.3], "iao_charge": -1.02, "iao_charge_in_the_clean_stack": -1.12}], "distances_across_the_defect_angstrom": {"Si229–Si218": 2.37, "Si229–Ga142": 3.53, "Si218–Ga142": 3.85}, "new_bonds_angstrom": {"Ga142–H294": 1.6, "Si218–Si229": 2.37, "N291–H293": 1.01}, "broken_bonds_angstrom": {"Si194–N291": 2.85}, "largest_move_of_a_host_atom_angstrom": {"within 5 Å": 1.0, "beyond": 0.15}, "hirshfeld_spins": {"Si194": 0.5, "N277": 0.08}, "hyperfine_couplings_MHz": [{"atom": "Si194", "isotope": "Si-29", "isotropic": -1022.8, "principal_values": [-1148.8, -961.2, -958.4]}, {"atom": "N280", "isotope": "N-14", "isotropic": 30.0, "principal_values": [25.9, 26.5, 37.6]}, {"atom": "N277", "isotope": "N-14", "isotropic": 25.4, "principal_values": [21.1, 21.6, 33.4]}, {"atom": "Si229", "isotope": "Si-29", "isotropic": -11.3, "principal_values": [-13.0, -10.7, -10.2]}], "localised_orbitals": [{"eV": 2.08, "spin": "up", "filling": 1.0, "share_on_the_near_atoms": 0.76, "largest_shares": {"Si194": 0.44, "N277": 0.09, "N280": 0.07}}], "included_correction_for_periodic_images_eV": 0.0}, {"charge": "−1", "net_spin_moment_mu_B": 0, "atoms": [{"atom": "H293", "bonds_angstrom": {"Ga137": 1.557}, "iao_charge": -0.15}, {"atom": "H294", "bonds_angstrom": {"Ga142": 1.603}, "iao_charge": -0.18}, {"atom": "Si229", "bonds_angstrom": {"N291": 1.743, "N242": 1.788, "N285": 1.846, "Si218": 2.382}, "bond_angles_degrees": [88.1, 89.1, 90.6, 94.9, 128.7, 142.0], "iao_charge": 0.99, "iao_charge_in_the_clean_stack": 1.46}, {"atom": "Si218", "bonds_angstrom": {"N276": 1.735, "N269": 1.745, "N153": 1.865, "Si229": 2.382}, "bond_angles_degrees": [98.3, 106.1, 107.0, 110.3, 113.6, 120.4], "iao_charge": 1.17, "iao_charge_in_the_clean_stack": 1.47}, {"atom": "Ga142", "bonds_angstrom": {"H294": 1.603, "N121": 1.934, "N135": 1.96, "N126": 1.968}, "bond_angles_degrees": [108.2, 108.2, 108.8, 109.5, 110.5, 111.5], "iao_charge_in_the_clean_stack": 0.89}, {"atom": "Ga137", "bonds_angstrom": {"H293": 1.557, "N121": 1.956, "N132": 1.972, "N124": 1.974}, "bond_angles_degrees": [103.3, 107.8, 108.5, 108.7, 109.0, 119.0], "iao_charge": 0.65, "iao_charge_in_the_clean_stack": 0.71}, {"atom": "H160", "bonds_angstrom": {"Si201": 1.429}, "iao_charge": -0.08, "iao_charge_in_the_clean_stack": -0.18}, {"atom": "N157", "bonds_angstrom": {"H158": 1.017, "Si214": 1.703, "Ga140": 1.888}, "bond_angles_degrees": [104.8, 107.3, 117.4], "iao_charge": -1.0, "iao_charge_in_the_clean_stack": -0.85}], "distances_across_the_defect_angstrom": {"Si229–Si218": 2.38, "Si229–Ga142": 3.56, "Si218–Ga142": 3.87}, "new_bonds_angstrom": {"Ga137–H293": 1.56, "Ga142–H294": 1.6, "H160–Si201": 1.43, "Si218–Si229": 2.38}, "broken_bonds_angstrom": {"Ga137–H160": 2.74, "N157–Si201": 3.01}, "largest_move_of_a_host_atom_angstrom": {"within 5 Å": 1.41, "beyond": 0.18}, "localised_orbitals": [{"eV": 5.27, "spin": "both", "filling": 0.0, "share_on_the_near_atoms": 0.42, "largest_shares": {"Si229": 0.13, "Si218": 0.07, "Si194": 0.06, "H154": 0.03}}], "included_correction_for_periodic_images_eV": 0.12}], "hydrogen's_vibrations_in_r²SCAN": {"charge": "+1", "stretches_with_only_that_bond's_atoms_moving_per_cm": [{"bond": "N261–H293", "length_angstrom": 1.033, "with_H": {"harmonic": 3213, "anharmonic_fundamental": 3006}, "with_D": {"harmonic": 2348, "anharmonic_fundamental": 2238}}, {"bond": "Ga142–H294", "length_angstrom": 1.607, "with_H": {"harmonic": 1748, "anharmonic_fundamental": 1753}, "with_D": {"harmonic": 1245, "anharmonic_fundamental": 1246}}], "harmonic_modes_of_its_H_with_all_other_atoms_held_per_cm": [637, 711, 1097, 1144, 1746, 3115], "their_zero_point_energy_eV": {"H": 0.524, "D": 0.371}}, "higher_forms_with_the_passivant": {"charge +3": {"r²SCAN": [{"eV_higher": 0.31, "net_spin_moment_mu_B": 0, "new_bonds_angstrom": {"N153–H293": 1.03, "H154–N272": 1.02, "Si218–Si229": 2.42, "N291–H294": 1.02}, "broken_bonds_angstrom": {"N153–H154": 2.51}}, {"eV_higher": 0.46, "net_spin_moment_mu_B": 0, "new_bonds_angstrom": {"N153–H294": 1.02, "H154–N272": 1.02, "Si218–Si229": 2.41, "N276–H293": 1.05}, "broken_bonds_angstrom": {"N153–H154": 2.48}}, {"eV_higher": 0.99, "net_spin_moment_mu_B": 0, "new_bonds_angstrom": {"H154–N272": 1.03, "Si218–Si229": 2.47, "N242–H293": 1.02, "N285–H294": 1.04}, "broken_bonds_angstrom": {"N153–H154": 2.26}}]}, "charge +1": {"HSE06": [{"eV_higher": 0.15, "net_spin_moment_mu_B": 0, "new_bonds_angstrom": {"Ga142–H154": 1.65, "N153–H293": 1.03, "Si218–Si229": 2.39, "N291–H294": 1.02}, "broken_bonds_angstrom": {"N153–H154": 3.67}}], "r²SCAN": [{"eV_higher": 0.12, "net_spin_moment_mu_B": 0, "new_bonds_angstrom": {"Ga142–H294": 1.65, "Si218–Si229": 2.39, "N291–H293": 1.02}}, {"eV_higher": 0.36, "net_spin_moment_mu_B": 0, "new_bonds_angstrom": {"Ga142–H294": 1.62, "Si218–Si229": 2.39, "N276–H293": 1.05}}, {"eV_higher": 0.77, "net_spin_moment_mu_B": 0, "new_bonds_angstrom": {"Ga142–Si229": 2.52, "H154–N272": 1.03, "Si203–N285": 2.18, "Si218–Si229": 2.43, "N242–H294": 1.02, "N291–H293": 1.01}, "broken_bonds_angstrom": {"N153–H154": 2.18, "Si229–N285": 2.86}}, {"eV_higher": 0.87, "net_spin_moment_mu_B": 0, "new_bonds_angstrom": {"Ga142–Si229": 2.56, "Si218–H294": 1.59, "Si229–H294": 1.67, "N261–H293": 1.03}, "broken_bonds_angstrom": {"Si229–N285": 2.95}}, {"eV_higher": 0.93, "net_spin_moment_mu_B": 0, "new_bonds_angstrom": {"Ga142–H154": 1.68, "H154–Si229": 1.83, "Si218–Si229": 2.39, "N242–H294": 1.02, "N291–H293": 1.02}, "broken_bonds_angstrom": {"N153–H154": 3.72}}, {"eV_higher": 1.05, "net_spin_moment_mu_B": 0, "new_bonds_angstrom": {"Ga142–H294": 1.77, "Si218–H293": 1.62, "Si229–H293": 1.59, "Si229–H294": 1.7}}, {"eV_higher": 1.55, "net_spin_moment_mu_B": 0, "new_bonds_angstrom": {"Ga142–H154": 1.81, "H154–Si229": 1.56, "Si218–Si229": 2.44, "N242–H293": 1.02, "N285–H294": 1.03}, "broken_bonds_angstrom": {"N153–H154": 3.89, "Si229–N285": 2.72}}]}, "charge 0": {"r²SCAN": [{"eV_higher": 0.87, "net_spin_moment_mu_B": 1, "new_bonds_angstrom": {"Ga142–H294": 1.65, "Si229–H293": 1.57, "Si229–H294": 1.8}}]}, "charge −1": {"r²SCAN": [{"eV_higher": 0.26, "net_spin_moment_mu_B": 0, "new_bonds_angstrom": {"Ga137–H293": 1.55, "Ga142–H294": 1.6, "H160–Si191": 1.59, "H160–Si201": 1.55, "Si218–Si229": 2.38}, "broken_bonds_angstrom": {"Ga137–H160": 4.93}}, {"eV_higher": 0.68, "net_spin_moment_mu_B": 0, "new_bonds_angstrom": {"Ga137–H293": 1.57, "Ga142–Si229": 2.56, "H160–Si201": 1.43, "Si218–H294": 1.61, "Si229–H294": 1.63}, "broken_bonds_angstrom": {"Ga137–H160": 2.64, "N157–Si201": 2.99, "Si229–N285": 3.0}}, {"eV_higher": 1.09, "net_spin_moment_mu_B": 0, "new_bonds_angstrom": {"Ga142–H294": 1.6, "Si218–Si229": 2.38, "N261–H293": 1.03}, "broken_bonds_angstrom": {"N157–Si201": 2.96}}, {"eV_higher": 1.23, "net_spin_moment_mu_B": 0, "new_bonds_angstrom": {"Ga142–H294": 1.6, "Si218–Si229": 2.34, "Si229–H293": 1.55}}]}}, "charges_tried_and_not_held_with_the_passivant": {"HSE06": {"−2": "an electron lay in the stack's own empty states, wholly or in part"}, "r²SCAN": {"−2": "an electron lay in the stack's own empty states, wholly or in part", "−3": "an electron lay in the stack's own empty states, wholly or in part"}}, "run_times": ["r²SCAN relaxation in our DFT code, 56 runs (291 to 293 atoms): 60 to 573 s each on 16 vCPUs (AMD EPYC, Intel Xeon).", "search of the defect's forms with the learned potential PET-MAD, 6 runs (291 to 293 atoms): 298 to 631 s each on 16 vCPUs (AMD EPYC, Intel Xeon).", "r²SCAN single point with a search for lower states in our DFT code, 10 runs (291 to 293 atoms): 124 to 381 s each on 16 vCPUs (AMD EPYC, Intel Xeon).", "r²SCAN rough single points on the proposed forms in our DFT code, 16 runs (291 to 293 atoms): 28 to 249 s each on 16 vCPUs (AMD EPYC, AMD EPYC 9755, Intel Xeon, Intel Xeon 6975P-C, Intel Xeon Platinum 8488C).", "relaxations with a learned potential, and not DFT, 19 runs (291 to 293 atoms): 6 to 17 s each on one shared H100.", "HSE06 relaxation in our DFT code, 5 runs (291 to 292 atoms): 333 to 727 s each on 16 vCPUs (AMD EPYC, Intel Xeon).", "HSE06 single point with a search for lower states in our DFT code (292 atoms): 599 s on 32 vCPUs (AMD EPYC).", "HSE06 relaxation in our DFT code, 2 runs (291 atoms): 540 to 569 s each on 32 vCPUs (AMD EPYC, Intel Xeon).", "HSE06 single point with a search for lower states in our DFT code, 6 runs (291 to 293 atoms): 35 to 49 s each on one H200.", "HISS single point with a search for lower states in our DFT code, 3 runs (291 atoms): 49 to 65 s each on one H200.", "HISS single point with a search for lower states in our DFT code (292 atoms): 620 s on 32 vCPUs (AMD EPYC).", "TASK single point with a search for lower states in our DFT code, 4 runs (291 to 292 atoms): 135 to 289 s each on 16 vCPUs (AMD EPYC, Intel Xeon).", "r²SCAN relaxation in our DFT code, 36 runs (292 to 293 atoms): 11 to 40 s each on one H100.", "r²SCAN single point with a search for lower states in our DFT code, 6 runs (293 atoms): 12 to 17 s each on one H100.", "HSE06 relaxation in our DFT code, 7 runs (293 atoms): 18 to 38 s each on one H100.", "HSE06 single point with a search for lower states in our DFT code, 5 runs (293 atoms): 38 to 54 s each on one H100.", "HISS single point with a search for lower states in our DFT code, 5 runs (293 atoms): 53 to 67 s each on one H100.", "TASK single point with a search for lower states in our DFT code, 5 runs (293 atoms): 13 to 19 s each on one H100.", "r²SCAN displacements of hydrogen in our DFT code (293 atoms): 1,913 s on 16 vCPUs (Intel Xeon Platinum 8488C).", "HSE06 relaxation in our DFT code, 3 runs (293 atoms): 15 to 26 s each on one H200."]}